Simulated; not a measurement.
{"formula": "Ba2SrS3", "space_group": "Immm", "property": "Bader charges", "method": {"name": "r²SCAN+rVV10, with Bader's analysis of the density", "program": "our DFT code", "known_error": "In our tests on over 100 crystals, our DFT code's and VASP's mean charges of an element differed by 0.01 e in the median, and by about 0.3 e at most, in perchlorates, where our DFT code's match a calculation with all the electrons."}, "notes": ["A Bader charge is not an oxidation state: in a salt it's usually smaller, and in an alloy it also counts how the atoms share the space.", "Our own script averages the atoms' charges, and gives any maximum of the density on a bond between two like atoms of a non-metal or metalloid to those atoms.", "The remaining notes are on the crystal's structure and ground state.", "The gap in r²SCAN+rVV10 is typically 20 to 30% too narrow, by our tests."], "caution": "The crystal's structure or ground state is in some doubt; see the notes after the results.", "values": {"mean_charges_e": {"Ba": 1.45, "Sr": 1.54, "S": -1.48}, "mean_basin_volumes_Å3": {"Ba": 27.1, "Sr": 19.9, "S": 37.0}}, "structure": {"cell": {"a": 4.422, "b": 6.285, "c": 13.319}, "sites": [["Ba", "4i", 0, 0, 0.3328], ["Sr", "2a", 0, 0, 0], ["S", "2d", 0.5, 0, 0.5], ["S", "4j", 0.5, 0, 0.1579]], "relaxed_in": "r²SCAN+rVV10", "starting_structure": "a calculated one from the Alexandria database"}, "ground_state": {"method": "r²SCAN+rVV10", "program": "our DFT code", "energy_above_hull_meV_per_atom": 17, "magnetic_order": "none"}, "notes_on_the_results": {"notes": ["The remaining notes are on the crystal's structure and ground state.", "Another structure of this formula, one from OQMD in space group P-3m1, lies 5 meV per atom below the crystal."]}, "run_times": {"this_property": ["Our DFT code, r²SCAN+rVV10 single point with Bader charges (6 atoms, 192 k-points): 14 s on 4 vCPUs (AMD EPYC)."]}}